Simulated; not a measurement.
{"formula": "Hf2Zn2Al", "space_group": "P4/mbm", "property": "plasma frequency and Fermi velocity", "method": {"name": "r²SCAN", "program": "The DFT code and BoltzTraP2 26.3.1", "known_error": "In our tests on 28 metals, its plasma frequencies missed the measured ones by 13% in the median and were mostly too high, most of all in the magnets Fe and FeSn, at 1.7 and 2.6 times the measured."}, "notes": ["BoltzTraP2 interpolated the bands from 120 irreducible k-points. The sums over the Fermi surface are at 300 K, without spin–orbit coupling. The plasma frequency is Drude's, unscreened. All electrons are taken to have one mean free path λ, which isn't calculated. Correlations that make electrons heavier are left out."], "structure": {"cell": {"a": 6.497, "c": 4.144}, "sites": [["Hf", "4g", 0.1694, 0.6694, 0], ["Zn", "4h", 0.3682, 0.8682, 0.5], ["Al", "2b", 0, 0, 0.5]], "relaxed_in": "r²SCAN", "starting_structure": "a calculated one from the Alexandria database"}, "values": {"plasma_frequency_eV": 3.47, "rms_fermi_velocity_1e5_m_per_s": 4.21, "resistivity_times_mean_free_path_1e-16_ohm_m2": 18.2, "lowest_plasma_frequency_eV": 3.22, "highest_plasma_frequency_eV": 3.91, "resistivity_times_mean_free_path_along_best_axis_1e-16_ohm_m2": 12.9, "resistivity_times_mean_free_path_along_worst_axis_1e-16_ohm_m2": 22.9}, "ground_state": {"method": "r²SCAN", "program": "dft", "energy_above_hull_meV_per_atom": 33, "magnetic_order": "none"}, "notes_on_the_results": {"notes": ["The plasma frequency is 3.22 eV in the ab plane and 3.91 along c, with a root mean square of 3.47. On their own k-mesh, these sums have 0.45 states per eV and atom at the Fermi level.", "The resistivity times λ is 22.9 × 10⁻¹⁶ Ω m² in the ab plane and 12.9 along c, with a harmonic mean of 18.2."]}, "run_times": {"this_property": ["r²SCAN single point with band energies (10 atoms, 250 k-points, bands at 54 k-points): 28 s on 4 vCPUs (Intel Xeon).", "r²SCAN single point with band energies, 2 runs (10 atoms, 250 k-points): 10 s (bands at 120 k-points) and 19 s (bands at 320 k-points) on 16 vCPUs (Intel Xeon).", "BoltzTraP2, band interpolation and Boltzmann transport, 2 runs (10 atoms, 6 bands): 3 s (54 irreducible k-points) and 3 s (120 irreducible k-points) on 4 vCPUs (AMD EPYC).", "Together these used 10 vCPU-minutes."]}}